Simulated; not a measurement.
{"fragment": "SiH3CH3", "formula": "SiCH6", "covered_by": "Cl*, 8 in the cell, or 6.9 a nm²", "face": "NiSi(111)", "about": "Part of a network of reactions for the thermal atomic layer deposition of NiSi on itself. The slab was cut from the crystal at rev-vdW-DF2's lattice (a = 5.156, b = 3.364, c = 5.600 Å), and is 8.2 Å thick, with its lowest 57% of atoms held and Ni and Si outermost. In rev-vdW-DF2 it had the lowest surface energy, by only 1 to 3%, of 39 endings of 9 low-index faces that aren't polar, each in its smallest cell, at chemical potentials midway between those of the film's equilibria with its two neighbouring solids. In rev-vdW-DF2's tests of this slab with Cl, CO and an adatom, a finer k-mesh than the energies' moved an energy of adsorption by up to 0.01 eV (0.8%), a wider cell (where the site was the same) by 0.009 eV (0.7%), and more held layers by 0.03 eV (2.3%), where the percentages are of those energies' mean size.", "method": "Plane-wave PAW DFT in our DFT code. rev-vdW-DF2 made the structures and vibrations, from starts that learned potentials proposed, and r²SCAN+rVV10, optB88-vdW and RPBE are single points on those structures. optB88-vdW is close kin to rev-vdW-DF2, so their agreement shows little. RPBE has no dispersion, so it binds large fragments too weakly, to the slab and to each other. A star marks what is adsorbed. Energies are electronic, with no zero-point energy unless they say so. PET-MAD ran with D3 dispersion. The slab is Ni42Si48, with its lowest 51 atoms held, in a cell of 1.16 nm² by 27.5 Å, with a dipole correction. Its k-mesh is 2×2 shifted for structures and 3×3 shifted for energies, which are extrapolated from a Gaussian smearing of 0.2 eV. Each energy had a search for lower electronic states. rev-vdW-DF2's also tested for a magnet, and the other methods have spin only where it found one. In a bond or a structure the slab's atoms are marked (s) and the layer's (l), and z is from the slab's highest atom under the layer alone. Atoms count as bonded within 1.22 times the sum of their covalent radii plus 0.1 Å, and hollows of different stacking aren't told apart. Wavenumbers are with the slab held still, so by the reduced mass the stretch of a bond to one of its atoms is too low, by up to about half where that atom is much the lighter. The layer is held still too, so the stretch of a heavy atom's bond to one of its light atoms can be several times too low. The layer's copies are spectators, and whatever the equation names is added to them. Every structure has that same count, which stay whole on the slab but are arranged anew, and its energy is taken against the layer alone, as its own search arranged it, which needn't be the lowest way. What is added can squeeze the spectators into the rest of a small cell, which can cost more than on a wide face at this coverage. Only a metal atom that is added, bare or in a complex, may bond to spectators, and not if one of its ligands is their like. Any other bond to one counts as another species, and so as another step. Whether such a layer would form, or last at a process's temperature, isn't tested here.", "the_layer_alone_in_rev-vdW-DF2": {"copies_by_their_bonds": {"Cl to 1 Si": 6, "Cl to 1 Ni and 1 Si": 2}}, "known_errors": ["Against 9 binding energies of H, O and small molecules on Ru, Rh and Ir, derived from measurements, the mean absolute error was 0.33 eV (29% of the mean size) in rev-vdW-DF2, 0.49 (43%) in r²SCAN+rVV10, 0.33 (29%) in optB88-vdW and 0.29 (25%) in RPBE. In rev-vdW-DF2, all of them were too strong. RPBE's error is mostly that of NH₃ and two alkanes, which it binds too weakly or not at all. In rev-vdW-DF2, 7 differences between them of over 0.2 eV (0.61 on average) were 25% off, and 100% had the right sign. So rev-vdW-DF2 missed our pass mark (0.2 eV and 25%, with differences under 50% off and 85% right in sign). Trends between faces are barely tested. No measured case had a halogen, a precursor or a large ligand, or was on Mo or a compound.", "That check is of clean faces. Among spectators only two values were checked, water's binding among O on Ru and CO's barrier to burning among O on Rh (with 0.44 of a layer, against the measured 0.5), and the mean absolute error was 0.18 eV (20% of the mean size) in rev-vdW-DF2, 0.33 (37%) in r²SCAN+rVV10, 0.18 (21%) in optB88-vdW and 0.27 (30%) in RPBE. These are too few for a pass.", "A lower arrangement may exist. A fragment that is no step's reactant has seldom had such a start.", "Of 161 random states and tops on covered faces, a search twice as long from another seed found one lower by over 0.1 eV for 29 (18%), by 1.12 eV at most, and only a higher one for 25. It found one for 1 of the 2 that had none.", "In 14 random cases with no spin in the narrower cells, VASP's r²SCAN+rVV10 gave the saddles' heights over their two ends within 0.008 eV of this program's on average (1.0% of their mean size), and 0.04 eV at worst."], "search": "The learned potential PET-MAD relaxed 56 starts, and then 32 changes to the lowest. The starts brought the free molecule down onto the layer or into a hole in it, or took its poses from the clean face, so a lower form may lie behind a barrier. Another learned potential relaxed the lowest again. DFT relaxed 5 of the proposed structures.", "reaction": "SiH3CH3(g) → SiH3CH3*", "its_energy_eV": {"covered": {"rev-vdW-DF2": -0.42, "r²SCAN+rVV10": -0.49, "optB88-vdW": -0.44, "RPBE": 0.53, "range": "1.02 eV, 217% of their mean size (0.07 eV without RPBE)", "signs": "differ, but only by RPBE's"}, "clean": {"rev-vdW-DF2": -0.38, "r²SCAN+rVV10": -0.42, "optB88-vdW": -0.42, "RPBE": 0.15}}, "rise_from_the_clean_face_eV": {"rev-vdW-DF2": -0.04, "r²SCAN+rVV10": -0.08, "optB88-vdW": -0.03, "RPBE": 0.38, "range": "0.46 eV, 347% of their mean size (0.05 eV without RPBE)", "signs": "differ, but only by RPBE's"}, "entrance": "PET-MAD pressed the molecule through the layer onto the slab and lifted it off in several ways, and DFT relaxed only the highest point of the lowest one or two, with the height of its centre held and springs that keep its bonds from stretching far, which can raise it. A point whose layer then moved by over 0.8 Å is passed over, so the easiest way in may be lower. It lay 3.0 Å from the slab, and at -0.32 eV against the free molecule in rev-vdW-DF2. So no clear barrier over the gas was seen, but the potential may hide one further in. The layer moved by up to 0.4 Å in that relaxation, so a point further in may lie higher.", "in_rev-vdW-DF2": {"bonded": "Si to 1 Ni; H to 1 Ni", "bonded_on_the_clean_face": "no bond to the slab", "bonds_to_the_slab_Å": {"Si5–Ni(s)": [2.82], "H8–Ni(s)": [1.64]}, "own_bonds_Å": {"C1–H2": 1.1, "C1–H3": 1.1, "C1–H4": 1.1, "C1–Si5": 1.87, "Si5–H6": 1.49, "Si5–H7": 1.48, "Si5–H8": 1.57}, "bader_charge_e": 0.14, "bader_charges_e": {"C1": -0.72, "H2": 0.04, "H3": 0.04, "H4": 0.03, "Si5": 2.62, "H6": -0.64, "H7": -0.65, "H8": -0.57}, "work_function_eV": {"the_layer_alone": 5.57, "with_it": 5.03}, "wavenumbers_cm-1": "59 63 109 127 152 194 412 542 651 698 756 846 863 898 1211 1230 1396 1406 1784 2183 2217 2949 3026 3053", "to_the_nearest_spectators_Å": ["H7–Cl(l) 2.64", "H8–Cl(l) 2.71", "H6–Cl(l) 2.96"], "structure_Å": "C1 0.00 0.00 4.13; H2 -0.60 -0.92 4.15; H3 -0.66 0.86 4.29; H4 0.73 -0.05 4.95; Si5 0.93 0.13 2.51; H6 1.79 1.34 2.39; H7 1.72 -1.11 2.27; H8 -0.23 0.16 1.46; Ni(s) 0.02 0.27 -0.15; Cl(l) 2.64 -3.54 1.81; Cl(l) -2.81 -0.54 1.91; Cl(l) 4.42 2.63 1.97"}, "notes": ["SiH3CH3* is bound differently on the clean face (no bond to the slab), so the two faces' values are of unlike states."], "run_times": ["a search for a fragment's layers with the learned potential PET-MAD (106 atoms): 2,197 s on 16 vCPUs (AMD EPYC).", "anneals by molecular dynamics, and relaxations with a learned potential, and not DFT (98 atoms): 112 s on one shared H100.", "relaxations with a learned potential, and not DFT, 2 runs (98 to 106 atoms): 1 to 2 s each on one shared H100.", "rev-vdW-DF2 relaxation of a slab in our DFT code, 9 runs (98 to 106 atoms): 70 to 817 s each on 16 vCPUs (AMD EPYC, Intel Xeon).", "rev-vdW-DF2 single point on a slab in our DFT code, with a search for lower electronic states, 6 runs (98 to 106 atoms): 77 to 614 s each on 16 vCPUs (AMD EPYC, Intel Xeon).", "a search for a fragment's poses with the learned potential PET-MAD (98 atoms): 425 s on 16 vCPUs (AMD EPYC).", "a search for a fragment's poses among spectators with the learned potential PET-MAD (106 atoms): 641 s on 16 vCPUs (AMD EPYC).", "r²SCAN+rVV10 single point on a slab in our DFT code, with a search for lower electronic states, 3 runs (98 to 106 atoms): 129 to 217 s each on 16 vCPUs (AMD EPYC).", "optB88-vdW single point on a slab in our DFT code, with a search for lower electronic states, 3 runs (98 to 106 atoms): 53 to 185 s each on 16 vCPUs (AMD EPYC, Intel Xeon).", "RPBE single point on a slab in our DFT code, with a search for lower electronic states, 3 runs (98 to 106 atoms): 48 to 84 s each on 16 vCPUs (AMD EPYC, Intel Xeon).", "rev-vdW-DF2 force constants of an adsorbate by finite differences in our DFT code, 2 runs (106 atoms): 503 to 569 s each on 16 vCPUs (AMD EPYC, Intel Xeon).", "rev-vdW-DF2 relaxation with a molecule's height held in our DFT code, with the learned potential PET-MAD choosing the steps, 2 runs (106 atoms): 111 to 163 s each on 16 vCPUs (AMD EPYC)."]}